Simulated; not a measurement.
{"subject": "A step of wet etching: the Ta–N bond of TaO(OH)₂–NHTaO(OH)₂, attacked in water by F⁻, with 3 further water molecules", "context": "The cluster is a free molecule that stands for one site of the oxidised surface of a nitride of Ta, with no lattice to hold it. A metal starts with at most four neighbours here, fewer than it has in many solids, and so may react far more easily than its film. Its levels include its uptake of water, which is taken to be fast, so they aren't like for like with a nonmetal's. It can take up only the case's own few waters, which it shares with any second metal, so it may still have too few. The etchant is met in ammonium fluoride and buffered HF. Clusters and etchants are crossed systematically, so this needn't be a workable etch, and one step's rate isn't a film's etch rate.", "cluster_smiles": "[O]=[Ta]([OH])([OH])[NH:2][Ta:1](=[O])([OH])[OH]", "etchant_smiles": "[F-:3]", "numbered_atoms": "1 is the centre, 2 leaves it, and 3 or an atom like it attacks. Protons on N, O, S and halogens are free to move, so the names are of the starting forms.", "total_charge": -1, "method": {"search": "A learned potential (OrbMol-v2), with a correction for the solvent that we fitted to DFT, searched at random for the complexes, intermediates and saddles, with protons passing directly or by way of the other molecules. It kept only paths on which the named etchant breaks the named bond, though a water may bind the centre too, and which leave the cluster's other bonds whole. So an attack by another of the molecules, on another bond or on a capping group may be faster. It also left out structures with a further bridge to a metal, which can be much lower. Most of that search ran on a quicker network that we taught to copy the potential, which then refined the lowest. A second search tried more of the waters on each metal, and other ways of sharing them and their protons, at the minima and saddles of the likelier paths, and a third did so again at those that then seemed to decide the barrier. DFT converged those that seemed clearly lower, and ωB97M-V chose among them. B3LYP-D4 binds each of a metal's ligands about 10 kJ/mol more weakly than ωB97M-V. That, and its liking for H₃O⁺, were then allowed for in choosing those forms, the paths and the side wells. All structures are closed shells, so no path by way of radicals, or of the solid's own electrons and holes, was searched.", "structures_and_vibrations": "B3LYP-D4 in PySCF, in a C-PCM continuum of water with SMD's radii (but at least 2 Å for metals), then converged the lowest candidates, followed each saddle downhill to both its ends by relaxations in short steps, and gave the vibrations, by differences of its forces. Its basis is def2-SVP on H to F, and def2-TZVP on heavier atoms without the main groups' f functions, with diffuse functions on N, chalcogens and halogens. Every structure, vibration and energy here is from DFT or beyond. ", "energies": "Final energies are single points by PySCF, in the def2-TZVPD basis with density fitting, in SMD's continuum of water at 25 °C, with SMD18's radii for Br and I and at least 2 Å for each metal. Elements past Kr have def2's scalar-relativistic core potentials, and there is no other relativity, no spin–orbit coupling and no counterpoise correction. The second continuum is C-PCM, with 1.2 times the van der Waals radii (1.32 Å for H, and at least 2.4 Å for metals) and no surface tensions. The values in a vacuum are on the same structures. There most ions with two or more negative charges don't bind their last electrons, which only the basis holds in. CCSD(T) is a composite estimate of its basis limit in a vacuum, with ωB97M-V's solvation energy added: Hartree–Fock in quadruple zeta, MP2's correlation extrapolated from triple and quadruple zeta (both by PySCF), and Psi4's DLPNO-CCSD(T) less its local MP2 in triple zeta, with its normal cut-offs, but for a tight one on pairs and looser ones on triples. The bases are jun-cc-pV(n+d)Z for H, B to F and Al to Cl, cc-pwCVnZ for the d block, and aug-cc-pwCVnZ less its highest diffuse shell for the heavier p block, with core potentials from Cu on. The d block's outer cores and the heavier p block's d shells are correlated, and other cores are frozen. On 14 small reactions of ours, the local approximation was 0.014 eV (0.6% of their mean size) from canonical CCSD(T) on average, and at most 0.04 eV (3%), and bound every complex a little too weakly.", "charges_and_bond_orders": "Charges, Wiberg's bond orders (both in intrinsic atomic orbitals) and frontier levels are ωB97M-V's in SMD. Atoms are numbered by their lines in that point's own structure, and angles are in degrees.", "free_energies": "A free energy adds to each method's energy the zero-point and thermal terms of a rigid rotor and harmonic oscillator, with Grimme's free-rotor entropy for soft modes, at 1 mol/L. Each state is the lowest arrangement that was found for it, with no symmetry number or entropy of conformers, so values are for one bond. Changes of conformer and of hydrogen bonds, the moves of protons away from an intermediate's centre or within the reactants' and products' complexes, and a metal's uptake of water are all taken to be fast.", "barriers_and_rates": "The barrier is the largest rise in free energy along the path, from the separate reactants, their complex, or any intermediate that is reached before that rise's top. B3LYP-D4, with estimated thermal terms, judges which minima off the path are so reached. But where such a minimum seemed deep enough to raise the barrier, and its way in lay within about 30 kJ/mol of that top, ωB97M-V at 25 °C settles it for all methods. Every method's barrier is along the path that is lowest by ωB97M-V, which needn't be its own lowest. Rates are Eyring's, with no tunnelling or recrossing. The continuum is that of pure water at 25 °C at every temperature, which is a rough stand-in for a hot or concentrated bath, and its own entropy is counted in the energy. Bringing molecules together costs a gas's entropy here, so a barrier from the separate reactants probably grows too fast with temperature, by roughly 15 kJ/mol in 100 K, and these rates give no reliable activation energy."}, "known_errors": "These calculations missed their check against measurements, in every method. On 31 measured rates of molecules in water, ωB97M-V's barriers are 13 kJ/mol (17%) off on average, which is over a hundredfold in rate. It orders 49 of 53 clearly different pairs of molecules' rates rightly, but its differences are about as far off as the measured ones are large. Against 19 etch rates of Si, Ge and their compounds, each taken as one site's barrier, it's 27 kJ/mol (30%) off, and orders only 16 of 21 clear pairs rightly, so it doesn't predict selectivities. Its 22 activation energies are 30 kJ/mol (51%) too low on average. No molecule tested an oxidation, fluoride's attack on Si, or any bond of Si or Ge but Si–O, and nothing tested HfO₂, ZrO₂, a low-k film or any III–V compound but AlN. For metals, ωB97M-V's barriers are 15 kJ/mol (29%) too low on average for eight exchanges on dissolved Al and Ga. Against nine etch rates of metals' oxides they are 44 (54%) too low, and order only 8 of 14 clear pairs rightly. In our own tests, three new searches in place of the one, with an earlier and less thorough way of following them up, moved 102 barriers by 4 kJ/mol (6%) on average, 13 of them by over 10, and by at most 26. Converging and vibrating the structures again in a triple-zeta basis on every atom moved 21 smaller cases' barriers by 1.2 kJ/mol (1.4%) on average, and by at most 4. The forces leave out the grid's response. Adding it, on a finer grid, moved 34 structures' free energies by 0.3 kJ/mol on average (0.4% of a typical barrier), and by at most 3.", "separate_reactants": {"about": "The zero of every level is the cluster alone at 1 mol/L, and the etchant together with its waters at 1 mol/L, each in the continuum. Its metal has taken up no more water there, so the other levels include any that it then binds.", "cluster": {"centre": "Ta6", "centre's_charge": 1.95, "centre's_neighbours": [{"atoms": "Ta6–N5", "group": "NH(Ta), which leaves", "length_ang": 2.019, "bond_order": 0.9, "charge": -1.04, "hydrogen_bonds_accepted": 0}, {"atoms": "Ta6–O7", "group": "O", "length_ang": 1.756, "bond_order": 1.75, "charge": -0.79, "hydrogen_bonds_accepted": 0, "angle_from_the_leaving_atom": 105}, {"atoms": "Ta6–O8", "group": "OH", "length_ang": 1.929, "bond_order": 0.9, "charge": -0.82, "hydrogen_bonds_accepted": 0, "angle_from_the_leaving_atom": 110}, {"atoms": "Ta6–O9", "group": "OH", "length_ang": 1.929, "bond_order": 0.9, "charge": -0.82, "hydrogen_bonds_accepted": 0, "angle_from_the_leaving_atom": 110}], "highest_filled_eV": -10.154, "lowest_empty_eV": 0.555, "imaginary_modes_counted_as_real_per_cm": ["8i"]}, "etchant_with_its_waters": {"molecules": "F⁻ + 3 H₂O", "highest_filled_eV": -11.043, "imaginary_modes_counted_as_real_per_cm": ["44i"]}}, "mechanism": "binding first: the metal takes a new group, beside its waters or in place of one, and the bond breaks afterwards", "lowest_path_found": [{"point": "the reactants' complex", "molecules": "Ta₂H₁₁NO₉ + F⁻", "free_energy_at_25_C_kJ_per_mol": {"ωB97M-V": -91.1, "PBE0-D3(BJ)": -75.5, "r²SCAN-D4": -94.8, "LC-ωPBE-D3(BJ)": -93.4, "ωB97M-V in C-PCM": -119.1}, "energy_without_thermal_terms_by_ωB97M-V_kJ_per_mol": -199.9, "centre": "Ta6", "centre's_charge": 1.92, "centre's_neighbours": [{"atoms": "Ta6–N5", "group": "NH₂(Ta), which leaves", "length_ang": 2.197, "bond_order": 0.52, "charge": -0.96, "hydrogen_bonds_accepted": 0}, {"atoms": "Ta6–O7", "group": "OH", "length_ang": 1.937, "bond_order": 0.91, "charge": -0.84, "hydrogen_bonds_accepted": 0, "angle_from_the_leaving_atom": 134}, {"atoms": "Ta6–O9", "group": "OH", "length_ang": 2.031, "bond_order": 0.65, "charge": -0.86, "hydrogen_bonds_accepted": 1, "angle_from_the_leaving_atom": 80}, {"atoms": "Ta6–O12", "group": "O", "length_ang": 1.769, "bond_order": 1.7, "charge": -0.81, "hydrogen_bonds_accepted": 0, "angle_from_the_leaving_atom": 114}, {"atoms": "Ta6–O13", "group": "OH", "length_ang": 2.019, "bond_order": 0.68, "charge": -0.86, "hydrogen_bonds_accepted": 1, "angle_from_the_leaving_atom": 81}]}, {"point": "saddle 1", "what": "Between the two ends of its descents, Ta6–F10 forms.", "unstable_mode_per_cm": "86i", "that_mode_mostly_changes": ["Ta6–F10"], "free_energy_at_25_C_kJ_per_mol": {"ωB97M-V": -83.3, "PBE0-D3(BJ)": -59.1, "r²SCAN-D4": -82.7, "LC-ωPBE-D3(BJ)": -82.1, "ωB97M-V in C-PCM": -124.8}, "energy_without_thermal_terms_by_ωB97M-V_kJ_per_mol": -191.0, "centre": "Ta6", "centre's_charge": 1.91, "centre's_neighbours": [{"atoms": "Ta6–N5", "group": "NH₂(Ta), which leaves", "length_ang": 2.243, "bond_order": 0.46, "charge": -0.97, "hydrogen_bonds_accepted": 0}, {"atoms": "Ta6–O7", "group": "OH", "length_ang": 2.007, "bond_order": 0.72, "charge": -0.85, "hydrogen_bonds_accepted": 1, "angle_from_the_leaving_atom": 81}, {"atoms": "Ta6–O9", "group": "OH", "length_ang": 2.035, "bond_order": 0.64, "charge": -0.88, "hydrogen_bonds_accepted": 1, "angle_from_the_leaving_atom": 77}, {"atoms": "Ta6–F10", "group": "F", "length_ang": 2.818, "bond_order": 0.09, "charge": -0.71, "hydrogen_bonds_accepted": 2, "angle_from_the_leaving_atom": 89}, {"atoms": "Ta6–O12", "group": "O", "length_ang": 1.76, "bond_order": 1.75, "charge": -0.79, "hydrogen_bonds_accepted": 0, "angle_from_the_leaving_atom": 103}, {"atoms": "Ta6–O13", "group": "OH", "length_ang": 1.965, "bond_order": 0.85, "charge": -0.85, "hydrogen_bonds_accepted": 0, "angle_from_the_leaving_atom": 154}]}, {"point": "intermediate 1", "what": "an intermediate with the bond whole, and a new group other than water on the metal", "molecules": "Ta₂H₁₁NO₉F⁻", "free_energy_at_25_C_kJ_per_mol": {"ωB97M-V": -152.6, "PBE0-D3(BJ)": -122.0, "r²SCAN-D4": -148.0, "LC-ωPBE-D3(BJ)": -154.5, "ωB97M-V in C-PCM": -204.5}, "energy_without_thermal_terms_by_ωB97M-V_kJ_per_mol": -244.5, "centre": "Ta6", "centre's_charge": 2.01, "centre's_neighbours": [{"atoms": "Ta6–N5", "group": "NH₂(Ta), which leaves", "length_ang": 2.25, "bond_order": 0.45, "charge": -0.97, "hydrogen_bonds_accepted": 0}, {"atoms": "Ta6–O7", "group": "OH", "length_ang": 2.01, "bond_order": 0.7, "charge": -0.83, "hydrogen_bonds_accepted": 1, "angle_from_the_leaving_atom": 88}, {"atoms": "Ta6–O9", "group": "OH", "length_ang": 1.957, "bond_order": 0.86, "charge": -0.83, "hydrogen_bonds_accepted": 0, "angle_from_the_leaving_atom": 91}, {"atoms": "Ta6–F10", "group": "F", "length_ang": 1.994, "bond_order": 0.57, "charge": -0.61, "hydrogen_bonds_accepted": 0, "angle_from_the_leaving_atom": 82}, {"atoms": "Ta6–O12", "group": "OH", "length_ang": 1.913, "bond_order": 0.99, "charge": -0.81, "hydrogen_bonds_accepted": 0, "angle_from_the_leaving_atom": 82}, {"atoms": "Ta6–O13", "group": "OH", "length_ang": 1.974, "bond_order": 0.82, "charge": -0.84, "hydrogen_bonds_accepted": 0, "angle_from_the_leaving_atom": 178}]}, {"point": "saddle 2", "what": "Between the two ends of its descents, Ta6–N5 breaks.", "unstable_mode_per_cm": "36i", "that_mode_mostly_changes": ["N5–Ta6"], "free_energy_at_25_C_kJ_per_mol": {"ωB97M-V": -111.8, "PBE0-D3(BJ)": -85.8, "r²SCAN-D4": -112.4, "LC-ωPBE-D3(BJ)": -110.5, "ωB97M-V in C-PCM": -161.7}, "energy_without_thermal_terms_by_ωB97M-V_kJ_per_mol": -198.1, "centre": "Ta6", "centre's_charge": 1.96, "centre's_neighbours": [{"atoms": "Ta6–N5", "group": "NH₂(Ta), which leaves", "length_ang": 3.187, "bond_order": 0.06, "charge": -0.95, "hydrogen_bonds_accepted": 0}, {"atoms": "Ta6–O7", "group": "OH", "length_ang": 2.025, "bond_order": 0.65, "charge": -0.87, "hydrogen_bonds_accepted": 1, "angle_from_the_leaving_atom": 74}, {"atoms": "Ta6–O9", "group": "O", "length_ang": 1.769, "bond_order": 1.68, "charge": -0.82, "hydrogen_bonds_accepted": 0, "angle_from_the_leaving_atom": 169}, {"atoms": "Ta6–F10", "group": "F", "length_ang": 1.98, "bond_order": 0.59, "charge": -0.6, "hydrogen_bonds_accepted": 0, "angle_from_the_leaving_atom": 69}, {"atoms": "Ta6–O12", "group": "OH", "length_ang": 2.023, "bond_order": 0.65, "charge": -0.84, "hydrogen_bonds_accepted": 1, "angle_from_the_leaving_atom": 90}, {"atoms": "Ta6–O13", "group": "OH", "length_ang": 1.963, "bond_order": 0.83, "charge": -0.85, "hydrogen_bonds_accepted": 0, "angle_from_the_leaving_atom": 74}]}, {"point": "the products' complex", "molecules": "TaH₈NO₅ + TaH₃O₄F⁻", "free_energy_at_25_C_kJ_per_mol": {"ωB97M-V": -185.9, "PBE0-D3(BJ)": -161.7, "r²SCAN-D4": -189.2, "LC-ωPBE-D3(BJ)": -187.6, "ωB97M-V in C-PCM": -232.4}, "energy_without_thermal_terms_by_ωB97M-V_kJ_per_mol": -275.9, "centre": "Ta6", "centre's_charge": 1.97, "centre's_neighbours": [{"atoms": "Ta6–N5", "group": "NH₃(Ta), which leaves", "length_ang": 5.983, "bond_order": 0, "charge": -0.8, "hydrogen_bonds_accepted": 0}, {"atoms": "Ta6–O7", "group": "OH", "length_ang": 2.021, "bond_order": 0.67, "charge": -0.87, "hydrogen_bonds_accepted": 1}, {"atoms": "Ta6–O9", "group": "O", "length_ang": 1.776, "bond_order": 1.64, "charge": -0.85, "hydrogen_bonds_accepted": 0}, {"atoms": "Ta6–F10", "group": "F", "length_ang": 1.989, "bond_order": 0.58, "charge": -0.61, "hydrogen_bonds_accepted": 0}, {"atoms": "Ta6–O12", "group": "OH", "length_ang": 2.02, "bond_order": 0.66, "charge": -0.88, "hydrogen_bonds_accepted": 1}, {"atoms": "Ta6–O13", "group": "OH", "length_ang": 1.944, "bond_order": 0.89, "charge": -0.86, "hydrogen_bonds_accepted": 0}]}], "barrier": {"at_25_C_kJ_per_mol": {"ωB97M-V": 40.8, "PBE0-D3(BJ)": 36.2, "r²SCAN-D4": 35.6, "LC-ωPBE-D3(BJ)": 44.0, "ωB97M-V in C-PCM": 42.8}, "range_over_the_methods_kJ_per_mol": 8.4, "that_range_as_percent_of_ωB97M-V's_barrier": 21, "by_ωB97M-V_it_runs": "from intermediate 1 to saddle 2", "its_parts_by_ωB97M-V_kJ_per_mol": {"energy_in_a_vacuum": 55.6, "the_continuum": -9.2, "zero_point_energy": -4.5, "thermal_enthalpy": -0.3, "minus_T_times_entropy": -0.8}, "the_same_rise_by_the_structures'_B3LYP-D4_kJ_per_mol": 36.9}, "rates": [{"celsius": 25, "barrier_by_ωB97M-V_kJ_per_mol": 40.8, "log10_of_the_rate_per_second_with_1_mol_per_L_of_etchant": {"ωB97M-V": 5.6, "PBE0-D3(BJ)": 6.5, "r²SCAN-D4": 6.6, "LC-ωPBE-D3(BJ)": 5.1, "ωB97M-V in C-PCM": 5.3}}, {"celsius": 80, "barrier_by_ωB97M-V_kJ_per_mol": 40.9, "log10_of_the_rate_per_second_with_1_mol_per_L_of_etchant": {"ωB97M-V": 6.8, "PBE0-D3(BJ)": 7.5, "r²SCAN-D4": 7.6, "LC-ωPBE-D3(BJ)": 6.4, "ωB97M-V in C-PCM": 6.5}}], "net_reaction": {"about": "That bond's reaction with the neutral reagent, between separate molecules in the continuum with no explicit water, each at 1 mol/L but for water, which is pure. Against eight measured equilibria, ωB97M-V's net reactions are 28 kJ/mol (109%) too favourable for the four in which HF replaces a borate's OH, and 6 (47%) off on average for the rest. Against the NBS tables (Wagman et al., J. Phys. Chem. Ref. Data 11, Suppl. 2, 1982), ωB97M-V in SMD hydrates a lone HF 14 kJ/mol (43%) too weakly, and a water 4 kJ/mol (16%) too strongly, which by itself makes the side with HF too high.", "smiles": "F + [O]=[Ta]([OH])([OH])[NH][Ta](=[O])([OH])[OH] >> [NH2][Ta](=[O])([OH])[OH] + [O]=[Ta]([OH])([OH])[F]", "free_energy_at_25_C_kJ_per_mol": {"ωB97M-V": -81.1, "PBE0-D3(BJ)": -76.2, "r²SCAN-D4": -84.1, "LC-ωPBE-D3(BJ)": -83.7, "CCSD(T)": -72.9, "ωB97M-V in C-PCM": -76.5}, "energy_without_thermal_terms_by_ωB97M-V_kJ_per_mol": -71.8}, "starts_in_the_search": 10300, "series": ["MO(OH)₂–NHMO(OH)₂, in which what changes is the element M", "TaO(OH)₂–NHTaO(OH)₂ with each etchant"], "structures_ang": {"the separate cluster": ["O 1.448 -1.079 -2.802", "Ta 0.127 -0.381 -1.878", "O -1.469 -1.450 -2.061", "O -0.241 1.424 -2.452", "N 0.719 -0.368 0.050", "Ta -0.038 0.330 1.787", "O -1.573 1.060 1.346", "O -0.296 -1.123 3.030", "O 1.159 1.637 2.548", "H -1.533 -2.271 -2.574", "H 0.242 1.897 -3.149", "H 1.640 -0.805 0.201", "H -1.157 -1.457 3.326", "H 0.972 2.585 2.629"], "the reactants' complex": ["O -0.874 1.481 0.576", "Ta -1.126 0.332 -1.480", "O -1.202 -0.577 -2.994", "O 1.046 0.603 -1.493", "N -0.538 -1.425 -0.180", "Ta 1.055 -1.280 1.326", "O 2.220 0.156 1.903", "O -1.190 2.174 -2.157", "O 2.168 -1.507 -0.357", "F 1.608 2.211 0.346", "O -2.965 0.104 -0.869", "O 1.366 -2.801 2.175", "O -0.476 -0.499 2.387", "H 2.100 -2.325 -0.871", "H 1.571 -0.217 -1.255", "H -1.409 -1.721 0.269", "H 2.088 1.002 1.391", "H -1.121 2.926 -1.549", "H -3.253 0.503 -0.033", "H 0.038 1.889 0.601", "H -0.892 0.865 1.353", "H 1.358 1.305 -0.816", "H -0.306 -2.171 -0.843", "H -1.266 -1.029 2.569"], "saddle 1": ["O -3.022 1.213 -1.037", "Ta -1.371 0.679 -1.378", "O -1.759 -0.773 -2.622", "O 0.886 -0.031 -1.675", "N -1.157 -0.786 0.285", "Ta 0.547 -0.983 1.730", "O -0.308 0.664 2.494", "O -0.755 2.079 -2.614", "O 1.194 -2.005 0.094", "F 1.875 1.121 0.408", "O -0.465 1.970 0.177", "O -0.009 -2.256 2.812", "O 2.375 -0.653 2.371", "H 1.002 -0.928 -1.265", "H 1.440 0.508 -1.045", "H -1.994 -0.657 0.863", "H -1.019 0.546 3.141", "H 0.169 2.098 -2.907", "H 0.541 1.819 0.220", "H -1.035 -1.285 -3.013", "H 2.082 -2.386 0.179", "H -0.708 1.686 1.097", "H -1.275 -1.706 -0.151", "H 2.766 0.065 1.836"], "intermediate 1": ["O -1.340 -1.435 0.817", "Ta -0.805 0.632 1.912", "O 0.546 -0.562 2.747", "O -1.986 1.267 0.380", "N 0.783 0.904 0.335", "Ta 1.009 -0.030 -1.700", "O 0.656 -1.808 -0.831", "O -0.489 2.145 2.784", "O 1.720 1.640 -2.433", "F 2.868 -0.351 -1.053", "O -2.351 0.020 3.017", "O -0.839 0.441 -1.843", "O 1.173 -0.915 -3.457", "H 0.778 -1.411 2.344", "H -2.193 2.213 0.379", "H 0.722 1.906 0.125", "H 1.374 -2.372 -0.510", "H -2.149 -1.392 0.285", "H 2.655 1.887 -2.464", "H -0.610 -1.689 0.180", "H -1.374 0.789 -1.070", "H -2.769 -0.827 2.806", "H 1.682 0.798 0.812", "H 0.940 -1.849 -3.563"], "saddle 2": ["O -0.751 -1.605 0.923", "Ta -0.675 0.148 1.742", "O -0.076 -0.351 3.538", "O -1.825 0.726 -0.110", "N 1.160 0.254 0.823", "Ta 1.124 -0.440 -2.288", "O 0.684 -2.163 -1.318", "O -0.459 2.109 1.871", "O 1.456 -0.837 -3.979", "F 2.937 -0.701 -1.537", "O -2.515 0.172 2.544", "O -0.888 -0.229 -2.306", "O 1.300 1.512 -2.179", "H 0.851 -0.583 3.690", "H -1.946 1.681 -0.229", "H 1.761 1.079 0.813", "H 1.430 -2.737 -1.091", "H -0.005 2.666 1.224", "H -1.413 -1.009 -2.541", "H -0.273 -1.874 0.096", "H -1.475 0.359 -0.992", "H -3.314 0.415 2.056", "H 1.723 -0.561 0.583", "H 1.189 1.969 -1.332"], "the products' complex": ["O 0.013 -0.699 -1.135", "Ta -1.192 0.648 -0.434", "O -1.732 -0.356 1.118", "O -2.105 2.336 0.086", "N -0.562 1.844 -2.370", "Ta 1.714 -2.047 1.564", "O -0.120 -2.106 2.413", "O 0.472 1.508 0.327", "O 2.941 -2.714 2.661", "F 1.080 -3.681 0.623", "O -2.718 0.184 -1.560", "O 2.475 -1.650 -0.264", "O 1.793 -0.156 2.004", "H -0.547 1.250 -3.203", "H -0.553 -2.973 2.427", "H 0.376 2.240 -2.276", "H -1.704 3.088 0.542", "H 0.460 2.427 0.627", "H -1.168 -1.023 1.595", "H 0.952 -0.948 -0.985", "H 3.119 -0.926 -0.296", "H 1.317 0.500 1.428", "H -1.190 2.625 -2.577", "H -3.121 0.631 -2.316"]}, "run_times": ["search by a learned potential (OrbMol-v2) plus a model of solvation (24 atoms): 576 s on 32 vCPUs (Intel Xeon).", "convergence of saddles, with the descents to their ends, by B3LYP-D4 in C-PCM water, in PySCF, 4 runs (24 atoms): 840 to 952 s each on 8 vCPUs (AMD EPYC, Intel Xeon).", "relaxation of the lowest candidates by B3LYP-D4 in C-PCM water, in PySCF, 7 runs (14 to 24 atoms): 260 to 819 s each on 8 vCPUs (AMD EPYC).", "search by a learned potential (OrbMol-v2) plus a model of solvation, 7 runs (9 to 24 atoms): 14 to 1,133 s each on 16 vCPUs (AMD EPYC, Intel Xeon).", "vibrations by B3LYP-D4 in C-PCM water, in PySCF, 7 runs (14 to 24 atoms): 252 to 1,628 s each on 16 vCPUs (AMD EPYC, Intel Xeon).", "def2-TZVPD single points in PySCF, in four functionals in SMD water, and in ωB97M-V also in C-PCM and a vacuum, 10 runs (24 atoms): 735 to 975 s each on 8 vCPUs (AMD EPYC, Intel Xeon).", "relaxation of the lowest candidates by B3LYP-D4 in C-PCM water, in PySCF, 5 runs (2 to 10 atoms): 12 to 149 s each on 4 vCPUs (AMD EPYC, Intel Xeon).", "vibrations by B3LYP-D4 in C-PCM water, in PySCF, 5 runs (2 to 10 atoms): 7 to 163 s each on 4 vCPUs (AMD EPYC, Intel Xeon).", "search by a learned potential (OrbMol-v2) plus a model of solvation, 3 runs (2 to 9 atoms): 11 to 246 s each on 4 vCPUs (AMD EPYC).", "def2-TZVPD single points in PySCF, in four functionals in SMD water, and in ωB97M-V also in C-PCM and a vacuum, 6 runs (2 to 14 atoms): 11 to 483 s each on 4 vCPUs (AMD EPYC, Intel Xeon)."]}